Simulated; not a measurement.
{"formula": "KBi2CuS4", "space_group": "Cmc2_1", "property": "Bader charges", "method": {"name": "r²SCAN, with Bader's analysis of the density", "program": "our DFT code", "known_error": "In our tests on over 100 crystals, our DFT code's and VASP's mean charges of an element differed by 0.01 e in the median, and by about 0.3 e at most, in perchlorates, where our DFT code's match a calculation with all the electrons."}, "notes": ["Sites are numbered by element in the order of the structure's list, and are given only where an element's atoms differ by 0.05 e or more.", "A Bader charge is not an oxidation state: in a salt it's usually smaller, and in an alloy it also counts how the atoms share the space.", "Our own script averages the atoms' charges, and gives any maximum of the density on a bond between two like atoms of a non-metal or metalloid to those atoms.", "The values leave out spin–orbit coupling.", "The remaining notes are on the crystal's structure and ground state.", "The ground state's two gaps alone don't show whether spin–orbit coupling has inverted the bands.", "r²SCAN puts Cu's and Ag's filled d levels too high, so such a compound's gap is typically 0.6 to 1.1 eV too narrow, and can close.", "With spin–orbit coupling a gap in r²SCAN is usually too narrow, unless the bands are inverted, so it needn't be nearer the real one than the gap without."], "values": {"mean_charges_e": {"K": 0.84, "Bi": 1.36, "Cu": 0.47, "S": -1.01}, "charges_of_unlike_sites_e": {"S1": -1.05, "S2": -0.99, "S3": -1.0, "S4": -1.0}, "mean_basin_volumes_Å3": {"K": 21.4, "Bi": 22.3, "Cu": 14.4, "S": 29.7}}, "structure": {"cell": {"a": 4.022, "b": 13.821, "c": 14.33}, "sites": [["K", "4a", 0, 0.1112, 0], ["Bi", "4a", 0, 0.3493, 0.2098], ["Bi", "4a", 0, 0.3817, 0.827], ["Cu", "4a", 0, 0.1486, 0.5262], ["S", "4a", 0, 0.0158, 0.78], ["S", "4a", 0, 0.2546, 0.373], ["S", "4a", 0, 0.2671, 0.6431], ["S", "4a", 0, 0.4289, 0.0065]], "relaxed_in": "r²SCAN", "starting_structure": "a measured one from the Crystallography Open Database"}, "ground_state": {"method": "r²SCAN", "program": "our DFT code", "energy_above_hull_meV_per_atom": 1, "magnetic_order": "none"}, "run_times": {"this_property": ["Our DFT code, r²SCAN single point with Bader charges (16 atoms, 96 k-points): 67 s on 4 vCPUs (AMD EPYC)."]}}